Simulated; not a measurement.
{"formula": "Y2Se2S", "space_group": "Cmcm", "property": "lattice thermal conductivity", "of": {"temperature_K": 600}, "method": {"name": "the phonons' Boltzmann equation with three-phonon, four-phonon and isotope scattering, and wave-like tunnelling between branches, on forces from r²SCAN", "program": "The DFT code, phono3py 4.13 and FourPhonon 1.3, with our own scripts for the force constants", "known_error": "In our test of r²SCAN near 300 K on 7 crystals with such strongly damped phonons, it was typically a factor of 1.4 from the measured value, and mostly too low."}, "notes": ["Se and S are ordered here on sites with like surroundings, over which a real sample may mix them at random. The conductivity is the ordered model's. Scattering by disorder is left out, so the disordered alloy's may be several times lower, above all where it mixes unlike masses.", "The conductivity is a mean over directions, for the perfect lattice as it is at 0 K, whether or not that survives to this temperature.", "The force constants were fitted to the forces in 128 randomly displaced supercells, with Born charges found by perturbation theory with r²SCAN.", "The strongest bonds set the cubic forces' share, which says little of a loosely held atom.", "The carriers' medians are weighted by the heat that each mode carries, and that of the free path needn't be the product of the other two. These medians follow whichever modes still carry the heat, so more scattering can raise them.", "Branches are counted from the lowest at each wavevector.", "The phonons' mesh has 1,050 wavevectors, and a listed mode's share of the heat is that of all its equivalent wavevectors together. The modes nearest Γ also stand for the longer waves that the mesh misses, so their shares, and those of the lowest frequencies, depend on the mesh. The four-phonon rates are sampled at random, so the lifetime and share of a mode that is scattered mostly that way can be far off.", "Tunnelling between branches is in the conductivity, and is left out of the shares of the heat and of the medians.", "An element's sites are numbered in the order in which the structure lists them.", "Wavevectors q are in the reciprocal axes of the conventional cell."], "caution": "Some of these results are doubtful; see the notes after them.", "structure": {"cell": {"a": 3.969, "b": 13.076, "c": 9.535}, "sites": [["Y", "4a", 0, 0, 0], ["Y", "4c", 0, 0.2622, 0.25], ["Se", "8f", 0, 0.3521, 0.5669], ["S", "4c", 0, 0.9044, 0.25]], "relaxed_in": "r²SCAN", "starting_structure": "a guess, made by putting other elements into another crystal's structure, and relaxing or resizing it with learned potentials"}, "values": {"conductivity_W_per_m_K": 1.3, "conductivity_by_axis_W_per_m_K": {"a": 1.7, "b": 1.2, "c": 0.99}, "isotopically_pure_conductivity_W_per_m_K": 1.3, "conductivity_in_100_nm_grains_W_per_m_K": 1.1, "conductivity_by_axis_within_one_100_nm_grain_W_per_m_K": {"a": 1.5, "b": 1.0, "c": 0.93}, "frequency_below_which_heat_is_carried_in_100_nm_grains_cm-1": {"50%": 88, "90%": 225}, "percent_of_heat_by_the_lowest_three_branches_in_100_nm_grains": 40, "lattice_thermal_diffusivity_mm2_per_s": 0.79, "isochoric_heat_capacity_MJ_per_m3_K": 1.65, "heat_carriers": {"median_free_path_nm": 3.3, "median_speed_km_per_s": 2.1, "median_lifetime_ps": 1.8, "percent_of_heat_capacity_that_carries_half_the_heat": 3.1}, "frequency_below_which_heat_is_carried_cm-1": {"50%": 73, "90%": 204}, "percent_of_heat_by_frequency_cm-1": {"0 to 50": 39, "50 to 100": 25, "100 to 150": 15, "150 to 200": 11, "200 to 250": 5, "250 to 300": 4, "over 300": 2}, "percent_of_heat_by_branch": {"1": 11, "2": 16, "3": 21, "4": 4, "5": 4, "6": 2, "7 to 30": 42}, "modes_that_carry_the_most_heat": [{"branch": 3, "at": "q = (0, 1/5, 0)", "equivalent_wavevectors": 2, "frequency_cm-1": 25, "speed_km_per_s": 4.9, "lifetime_ps": 40, "percent_of_heat": 5.3}, {"branch": 2, "at": "q = (1/15, 1/5, 0)", "equivalent_wavevectors": 4, "frequency_cm-1": 22, "speed_km_per_s": 2.9, "lifetime_ps": 52, "percent_of_heat": 4.2}, {"branch": 3, "at": "q = (1/15, 0, 0)", "equivalent_wavevectors": 2, "frequency_cm-1": 29, "speed_km_per_s": 5.2, "lifetime_ps": 19, "percent_of_heat": 3.2}, {"branch": 3, "at": "q = (1/15, 0, 1/7)", "equivalent_wavevectors": 4, "frequency_cm-1": 35, "speed_km_per_s": 4.7, "lifetime_ps": 6.9, "percent_of_heat": 1.5}, {"branch": 3, "at": "q = (1/15, 1/5, 1/7)", "equivalent_wavevectors": 8, "frequency_cm-1": 44, "speed_km_per_s": 4.6, "lifetime_ps": 2.9, "percent_of_heat": 1.1}, {"branch": 3, "at": "q = (1/15, 1/5, 0)", "equivalent_wavevectors": 4, "frequency_cm-1": 39, "speed_km_per_s": 5.1, "lifetime_ps": 3.5, "percent_of_heat": 0.9}, {"branch": 2, "at": "q = (1/15, 1/5, 1/7)", "equivalent_wavevectors": 8, "frequency_cm-1": 26, "speed_km_per_s": 2.7, "lifetime_ps": 6.5, "percent_of_heat": 0.8}, {"branch": 1, "at": "q = (1/15, 1/5, 1/7)", "equivalent_wavevectors": 8, "frequency_cm-1": 23, "speed_km_per_s": 2.4, "lifetime_ps": 7.9, "percent_of_heat": 0.8}], "heat_capacity_weighted_anharmonic_linewidth_percent_of_frequency": 4.6, "that_linewidth_without_four_phonon_scattering_percent": 3.0, "cubic_forces_at_classical_thermal_displacements_percent_of_harmonic": 24, "four_phonon_percent_of_heat_carrying_phonons_scattering": 23, "tunnelling_percent_of_conductivity": 19}, "ground_state": {"method": "r²SCAN", "program": "dft", "energy_above_hull_meV_per_atom": 13, "magnetic_order": "none"}, "notes_on_the_results": {"notes": ["The conductivity would be 31% higher without four-phonon scattering, and 1% lower in the relaxation-time approximation.", "Our own correction for the longest sound waves, which phono3py's mesh samples poorly, gives 8% of the conductivity.", "The grains' walls are taken to scatter every phonon. The conductivity in grains includes 0.25 W/(m K) of tunnelling, which was calculated again with the walls' scattering added to the modes' widths. The values by axis within one grain include tunnelling.", "Tunnelling isn't calculated again for the mean values without four-phonon scattering and with one isotope of each element, but is held at 0.25 W/(m K).", "By the fitted force constants, the lowest optical mode at Γ is 57 cm⁻¹, moving the atoms mostly along a, with 52% of its kinetic energy on Y (52% on Y1) and 48% on Se; and the lowest mode of the waves that double the cell, at q = (0, 0, 1/2), is 36 cm⁻¹, moving the atoms mostly along a, with 50% of its kinetic energy on Y (31% on Y1 and 19% on Y2) and 44% on Se. Under 40 cm⁻¹ the fit can be off by tens of cm⁻¹, and can hide a weak instability. A mode can be low because its atoms are heavy, so these shares needn't show which atom is held most loosely.", "At 600 K its phonons are strongly damped. Heat then also shifts their frequencies, which is left out, and can change the value by a third or more.", "A separate calculation of its harmonic spectrum, by frozen waves, found no imaginary mode at its own wavevectors.", "The remaining notes are on the crystal's structure and ground state.", "At its size, the gap in r²SCAN is typically 20 to 40% too narrow, by our tests, and can be under half the real one."]}, "run_times": {"this_property": ["Drawing of randomly displaced supercells: 2 s on 4 vCPUs (AMD EPYC).", "r²SCAN single point, 98 runs: from 7 s (40 atoms, 10 k-points) to 35 s (50 atoms, 24 k-points) on 16 vCPUs (AMD EPYC), summing to 21 min.", "r²SCAN single point, 34 runs: from 16 s (30 atoms, 2×2×2 k-mesh) to 32 s (30 atoms, 12 k-points) on 4 vCPUs (AMD EPYC), summing to 13 min.", "r²SCAN DFPT permittivity and Born charges with their ground state (10 atoms, 96 k-points, further k-points of its own for the field's response): 26 s on 16 vCPUs (AMD EPYC).", "phono3py and FourPhonon, phonon Boltzmann transport with three-phonon scattering and randomly sampled four-phonon processes, after a fit of force constants to given forces (10 atoms, 1,050 three-phonon q-points): 4.0 min on 16 vCPUs (AMD EPYC).", "Together these used 7.7 vCPU-hours."]}}